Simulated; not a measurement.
{"formula": "MnSnSe4", "space_group": "P2/m", "property": "relaxed structure and formation energy", "method": {"name": "r²SCAN+rVV10", "program": "dft", "known_error": "On layered crystals in our tests, it missed measured formation enthalpies by 0.08 eV per atom and volumes by 1.9% on average. Its competing phases and elements may have used any of our builds. Put on one zero, their energies agreed within 0.13 meV per atom in nine of ten, but about one magnetic run in fifty ended in another state."}, "notes": ["A learned potential took the relaxation's first steps, and DFT finished it. No distortion of lower symmetry was looked for, except any that an order of spins or orbitals brings, so the crystal may be unstable against one.", "The values with spin–orbit coupling rest on a further run, with no atom moved and the spins started along c. All the others leave it out.", "The hull is built from a list of measured and predicted phases of these elements, in the same method. Most of those were relaxed by a learned potential and then loosely by DFT, which in a few left the potential's cell as it was.", "In our tests the cohesive energies of 22 transition metals missed by 0.4 eV per atom on average, and a compound carries its elements' errors in proportion.", "The states at the Fermi level are averaged over about 0.1 eV.", "A label such as Se1 counts that element's sites, in the structure's order.", "The formation energy is relative to antiferromagnetic δ-Mn (lower in r²SCAN+rVV10 than its usual form), grey Sn and trigonal Se.", "Our list of phases has no other structure of this formula, so none was compared.", "Without a U, r²SCAN+rVV10 can turn an insulating sulfide or selenide with moments into a metal, as r²SCAN did GaV₄S₈ in our tests, though most such metals had no gap in HSE06 either.", "r²SCAN+rVV10 can give a metal moments that are too large, or that the real one lacks, and can choose the wrong order."], "values": {"formation_energy_eV_per_atom": -0.52, "energy_above_hull_meV_per_atom": 44, "cohesive_energy_eV_per_atom": 3.48, "band_gap_eV": 0.0, "states_at_fermi_level_per_eV_per_atom": 0.11, "unenhanced_sommerfeld_coefficient_mJ_per_K2_per_mol_of_atoms": 0.26, "density_g_per_cm3": 5.62, "volume_Å3_per_atom": 24.1, "magnetic_order": "antiferromagnetic", "kind_of_order_is_decided_in_this_method": true, "net_moment_μB_per_formula_unit": 0.0, "formation_energy_with_spin_orbit_eV_per_atom": -0.518, "band_gap_with_spin_orbit_eV": 0.0, "states_at_fermi_level_with_spin_orbit_per_eV_per_atom": 0.12, "dimensions_of_bonding": 2, "is_polar": false, "nearest_neighbours_Å": {"Mn–Se": 2.52, "Sn–Se": 2.68}, "neighbours": {"Mn": "6 Se at 2.52 Å [MnSe₆ octahedron, angles 85 to 95°]", "Sn": "6 Se (4 at 2.68 and 2 at 2.70 Å) [SnSe₆ octahedron, angles 85 to 95°]", "Se1": "1 Mn at 2.52 Å and 2 Sn at 2.68 Å", "Se2": "2 Mn at 2.52 Å and 1 Sn at 2.70 Å"}, "shortest_distances_of_other_pairs_Å": {"Mn–Mn": 3.71, "Sn–Sn": 3.71, "Mn–Sn": 3.71}, "lowest_mixture_of_other_formulas": [{"formula": "MnSe2", "space_group": "P-3m1", "share_of_atoms": 0.5, "formation_energy_eV_per_atom": -0.685, "structure_is_by_analogy": true}, {"formula": "SnSe2", "space_group": "P-3m1", "share_of_atoms": 0.5, "formation_energy_eV_per_atom": -0.443, "structure_is_from": "the Materials Project"}], "energy_above_that_mixture_meV_per_atom": 44}, "structure": {"cell": {"a": 6.43, "b": 3.71, "c": 6.403, "beta": 108.77}, "sites": [["Mn", "1a", 0, 0, 0], ["Sn", "1e", 0.5, 0.5, 0], ["Se", "2m", 0.2333, 0, 0.7506], ["Se", "2n", 0.2207, 0.5, 0.2366]], "relaxed_in": "r²SCAN+rVV10", "before_relaxation": {"source": "a calculated one from the Alexandria database", "space_group": "P2/m", "cell": {"a": 6.541, "b": 3.671, "c": 7.09, "beta": 106.3}, "sites": [["Mn", "1a", 0, 0, 0], ["Sn", "1e", 0.5, 0.5, 0], ["Se", "2m", 0.2321, 0, 0.7742], ["Se", "2n", 0.21, 0.5, 0.2117]]}}, "notes_on_the_results": {"notes": ["Through its 6 Se, Mn shares edges with 2 Mn and 4 Sn. Through its 6 Se, Sn shares edges with 4 Mn and 2 Sn.", "The strongest bonds, judged by their lengths, form layers, and the shortest contact between those is Se–Se at 3.62 Å.", "The MnSe₂ in the mixture lies 50 meV per atom below a measured form, which is in space group Pa-3 (COD 1010097).", "It has no gap, as the valence and conduction bands overlap, by at least 0.24 eV.", "With spin–orbit coupling it has no gap, as the valence and conduction bands overlap by at least 0.30 eV. Without it there is none, as they overlap by at least 0.24 eV. The two overlaps come from different k-points, so a change in them needn't all be the coupling's."]}, "run_times": {"relaxation_and_ground_state": ["The learned potential PET-OMat, first guess at the structure, which DFT may not use (6 atoms): 12 s on 4 vCPUs (AMD EPYC).", "r²SCAN+rVV10 single point (6 atoms, 60 k-points, spin-polarised): 15 s on 4 vCPUs (AMD EPYC).", "r²SCAN+rVV10 single point, 27 runs (spin-polarised, light settings): from 8 s (6 atoms, 240 k-points) to 24 s (24 atoms, 60 k-points) on 16 vCPUs (AMD EPYC), summing to 5.0 min.", "r²SCAN+rVV10 relaxation, 7 runs (spin-polarised): from 19 s (6 atoms, 250 k-points, 7 steps) to 37 s (12 atoms, 320 k-points, 2 steps) on 16 vCPUs (AMD EPYC), summing to 3.5 min.", "r²SCAN+rVV10 single point with band energies, 3 runs (12 atoms, 320 k-points, spin-polarised): from 20 s (bands at 10 k-points) to 40 s (bands at 226 k-points) on 16 vCPUs (AMD EPYC), summing to 82 s.", "r²SCAN+rVV10 single point with density of states (12 atoms, 70 k-points, 560-point k-mesh for the density of states, spin-polarised): 24 s on 16 vCPUs (AMD EPYC).", "r²SCAN+rVV10+SOC single point with density of states (12 atoms, 70 k-points, 560-point k-mesh for the density of states): 6.2 min on 16 vCPUs (AMD EPYC).", "r²SCAN+rVV10+SOC single point with band energies (12 atoms, 70 k-points, bands at 13 k-points): 3.4 min on 16 vCPUs (AMD EPYC).", "Together these used 5.3 vCPU-hours."]}}